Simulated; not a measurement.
{"formula": "Mg3Pd2PtGa3", "space_group": "P-62m", "property": "plasma frequency and Fermi velocity", "method": {"name": "r²SCAN", "program": "The DFT code and BoltzTraP2 26.3.1", "known_error": "In our tests on 28 metals, its plasma frequencies missed the measured ones by 13% in the median and were mostly too high, most of all in the magnets Fe and FeSn, at 1.7 and 2.6 times the measured."}, "notes": ["BoltzTraP2 interpolated the bands from 720 irreducible k-points. The sums over the Fermi surface are at 300 K, without spin–orbit coupling. The plasma frequency is Drude's, unscreened. All electrons are taken to have one mean free path λ, which isn't calculated. Correlations that make electrons heavier are left out."], "structure": {"cell": {"a": 6.786, "c": 3.818}, "sites": [["Mg", "3f", 0.4076, 0, 0], ["Pd", "2d", "1/3", "2/3", 0.5], ["Pt", "1a", 0, 0, 0], ["Ga", "3g", 0.7432, 0, 0.5]], "relaxed_in": "r²SCAN", "starting_structure": "a calculated one from the Open Quantum Materials Database"}, "values": {"plasma_frequency_eV": 4.94, "rms_fermi_velocity_1e5_m_per_s": 7.84, "resistivity_times_mean_free_path_1e-16_ohm_m2": 16.7, "lowest_plasma_frequency_eV": 4.61, "highest_plasma_frequency_eV": 5.56, "resistivity_times_mean_free_path_along_best_axis_1e-16_ohm_m2": 13.1, "resistivity_times_mean_free_path_along_worst_axis_1e-16_ohm_m2": 19.3}, "ground_state": {"method": "r²SCAN", "program": "dft", "energy_above_hull_meV_per_atom": 37, "magnetic_order": "none"}, "notes_on_the_results": {"notes": ["The plasma frequency is 4.61 eV in the ab plane and 5.56 along c, with a root mean square of 4.94. On their own k-mesh, these sums have 0.26 states per eV and atom at the Fermi level.", "The resistivity times λ is 19.3 × 10⁻¹⁶ Ω m² in the ab plane and 13.1 along c, with a harmonic mean of 16.7."]}, "run_times": {"this_property": ["r²SCAN single point with band energies, 2 runs (9 atoms, 360 k-points): 25 s (bands at 56 k-points) and 34 s (bands at 126 k-points) on 4 vCPUs (AMD EPYC).", "r²SCAN single point with band energies, 5 runs (9 atoms, 360 k-points): from 8 s (bands at 312 k-points) to 25 s (bands at 720 k-points) on 16 vCPUs (AMD EPYC), summing to 85 s.", "BoltzTraP2, band interpolation and Boltzmann transport, 4 runs (9 atoms, 7 bands): from 9 s (56 irreducible k-points) to 15 s (720 irreducible k-points) on 4 vCPUs (AMD EPYC), summing to 48 s.", "Together these used 30 vCPU-minutes."]}}